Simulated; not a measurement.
{"formula": "C13H10BrN3", "space_group": "P2_1", "property": "electric field gradients and quadrupole couplings", "method": {"name": "r²SCAN+rVV10", "program": "dft", "known_error": "In our tests on 74 crystals, 83 quadrupole couplings of various elements lay typically 10% from the measured ones, and within 25% four times in five, though small ones can be far off."}, "notes": ["The gradients are for atoms at rest. Vzz is the tensor's principal value of largest size. A coupling is the size of eQVzz/h, for the isotope's tabulated quadrupole moment Q (Stone, IAEA, INDC(NDS)-0833, 2021). A site's number counts its element's sites in the structure's order.", "Our tests had no ²H, and no ¹⁴N in a molecule. Where water or a CH₃, NH₃ or NH₄ group turns, a measured coupling is an average, and can be far smaller.", "The remaining notes are on the crystal's structure and ground state.", "In a crystal of molecules, the gap in r²SCAN+rVV10 was typically 35 to 45% narrower than by G₀W₀ in our tests."], "caution": "Some of these results are doubtful; see the notes after them.", "values": {"sites": {"C1": {"Vzz_1e21_V_per_m2": 0.64, "asymmetry": 0.62}, "C2": {"Vzz_1e21_V_per_m2": 2.27, "asymmetry": 0.24}, "C3": {"Vzz_1e21_V_per_m2": 3.13, "asymmetry": 0.11}, "C4": {"Vzz_1e21_V_per_m2": -2.56, "asymmetry": 0.46}, "C5": {"Vzz_1e21_V_per_m2": 2.43, "asymmetry": 0.71}, "C6": {"Vzz_1e21_V_per_m2": -3.57, "asymmetry": 0.48}, "C7": {"Vzz_1e21_V_per_m2": 1.84, "asymmetry": 0.93}, "C8": {"Vzz_1e21_V_per_m2": -3.11, "asymmetry": 0.45}, "C9": {"Vzz_1e21_V_per_m2": 2.5, "asymmetry": 0.25}, "C10": {"Vzz_1e21_V_per_m2": 3.39, "asymmetry": 0.19}, "C11": {"Vzz_1e21_V_per_m2": 0.77, "asymmetry": 0.32}, "C12": {"Vzz_1e21_V_per_m2": 2.07, "asymmetry": 0.39}, "C13": {"Vzz_1e21_V_per_m2": 2.88, "asymmetry": 0.48}, "H1": {"Vzz_1e21_V_per_m2": 2.9, "asymmetry": 0.07, "isotope": "2H", "quadrupole_coupling_size_MHz": 0.201, "highest_NQR_line_MHz": 0.154}, "H2": {"Vzz_1e21_V_per_m2": 2.73, "asymmetry": 0.08, "isotope": "2H", "quadrupole_coupling_size_MHz": 0.189, "highest_NQR_line_MHz": 0.145}, "H3": {"Vzz_1e21_V_per_m2": 3.06, "asymmetry": 0.08, "isotope": "2H", "quadrupole_coupling_size_MHz": 0.211, "highest_NQR_line_MHz": 0.163}, "H4": {"Vzz_1e21_V_per_m2": 2.74, "asymmetry": 0.02, "isotope": "2H", "quadrupole_coupling_size_MHz": 0.189, "highest_NQR_line_MHz": 0.143}, "H5": {"Vzz_1e21_V_per_m2": 2.89, "asymmetry": 0.07, "isotope": "2H", "quadrupole_coupling_size_MHz": 0.2, "highest_NQR_line_MHz": 0.153}, "H6": {"Vzz_1e21_V_per_m2": 2.81, "asymmetry": 0.08, "isotope": "2H", "quadrupole_coupling_size_MHz": 0.194, "highest_NQR_line_MHz": 0.15}, "H7": {"Vzz_1e21_V_per_m2": 2.77, "asymmetry": 0.03, "isotope": "2H", "quadrupole_coupling_size_MHz": 0.192, "highest_NQR_line_MHz": 0.145}, "H8": {"Vzz_1e21_V_per_m2": 2.84, "asymmetry": 0.03, "isotope": "2H", "quadrupole_coupling_size_MHz": 0.196, "highest_NQR_line_MHz": 0.149}, "H9": {"Vzz_1e21_V_per_m2": 2.8, "asymmetry": 0.06, "isotope": "2H", "quadrupole_coupling_size_MHz": 0.193, "highest_NQR_line_MHz": 0.148}, "H10": {"Vzz_1e21_V_per_m2": 2.7, "asymmetry": 0.09, "isotope": "2H", "quadrupole_coupling_size_MHz": 0.186, "highest_NQR_line_MHz": 0.144}, "N1": {"Vzz_1e21_V_per_m2": 9.06, "asymmetry": 0.77, "isotope": "14N", "quadrupole_coupling_size_MHz": 4.48, "highest_NQR_line_MHz": 4.22}, "N2": {"Vzz_1e21_V_per_m2": -4.47, "asymmetry": 0.68, "isotope": "14N", "quadrupole_coupling_size_MHz": 2.21, "highest_NQR_line_MHz": 2.04}, "N3": {"Vzz_1e21_V_per_m2": -8.76, "asymmetry": 0.08, "isotope": "14N", "quadrupole_coupling_size_MHz": 4.33, "highest_NQR_line_MHz": 3.34}, "Br": {"Vzz_1e21_V_per_m2": 74.6, "asymmetry": 0.09, "Vzz_axis": "towards a neighbouring C", "isotope": "79Br", "quadrupole_coupling_size_MHz": 557, "highest_NQR_line_MHz": 279}}}, "structure": {"cell": {"a": 3.737, "b": 10.673, "c": 13.642, "beta": 96.97}, "sites": [["C", "2a", 0.0438, 0, 0.1402], ["C", "2a", 0.1011, 0.8807, 0.7175], ["C", "2a", 0.1257, 0.9721, 0.7905], ["C", "2a", 0.1326, 0.3965, 0.9045], ["C", "2a", 0.1545, 0.9637, 0.2376], ["C", "2a", 0.1918, 0.9117, 0.6248], ["C", "2a", 0.2328, 0.0939, 0.77], ["C", "2a", 0.2574, 0.1881, 0.8486], ["C", "2a", 0.3071, 0.0313, 0.6037], ["C", "2a", 0.3234, 0.1228, 0.6761], ["C", "2a", 0.3555, 0.039, 0.3177], ["C", "2a", 0.4132, 0.1659, 0.944], ["C", "2a", 0.4233, 0.2618, 0.0147], ["H", "2a", 0.0052, 0.7875, 0.732], ["H", "2a", 0.0487, 0.9499, 0.8627], ["H", "2a", 0.0925, 0.0875, 0.1048], ["H", "2a", 0.1708, 0.0835, 0.3636], ["H", "2a", 0.3827, 0.0531, 0.5315], ["H", "2a", 0.4153, 0.216, 0.6607], ["H", "2a", 0.54, 0.9796, 0.3654], ["H", "2a", 0.49, 0.6131, 0.7128], ["H", "2a", 0.4489, 0.7449, 0.9105], ["H", "2a", 0.4714, 0.5744, 0.0378], ["N", "2a", 0.0556, 0.8458, 0.2562], ["N", "2a", 0.1204, 0.3052, 0.8299], ["N", "2a", 0.2857, 0.3746, 0.9969], ["Br", "2a", 0.1471, 0.7908, 0.5221]], "relaxed_in": "r²SCAN+rVV10", "starting_structure": "a measured one from the Crystallography Open Database"}, "ground_state": {"method": "r²SCAN+rVV10", "program": "dft", "energy_above_hull_meV_per_atom": 281, "magnetic_order": "none"}, "notes_on_the_results": {"notes": ["Among the atoms of Br, Vzz lies along 2 different directions.", "By Löwdin's projections, Br's p orbital along the axis of Vzz holds 1.20 electrons, and the two across it 1.94 each on average. These counts move charge from anions to cations, so they compare only between sites with like neighbours, and to about 0.03 electron. In our tests such counts followed large changes of a gradient, but not always those of about 10%.", "Where the asymmetry is near 1, Vzz's sign and axis say little.", "The remaining notes are on the crystal's structure and ground state.", "Its volume ends 7% smaller than in the measured structure from which it began. The calculation leaves out thermal and zero-point expansion."]}, "run_times": {"this_property": ["r²SCAN+rVV10 single point with electric field gradients (54 atoms, 90 k-points): 36 s on 16 vCPUs (Intel Xeon).", "r²SCAN+rVV10 single point (54 atoms, 90 k-points): 43 s on 16 vCPUs (AMD EPYC).", "Together these used 21 vCPU-minutes."]}}